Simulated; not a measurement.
{"formula": "InGaF4", "space_group": "C2/c", "property": "spin–orbit splittings at the band edges", "method": {"name": "r²SCAN with spin–orbit coupling", "program": "dft", "known_error": "In our tests on 11 semiconductors with no atom heavier than tellurium, r²SCAN's split-off energies were typically 5% under the measured ones (in Carrier and Wei, arXiv:cond-mat/0403409), while its gaps are usually too narrow, and its spin splittings have had only one test against measurement (Sakano et al., arXiv:1205.3005)."}, "notes": ["The bands, and so the gap, were made self-consistent with spin–orbit coupling, with no atom moved.", "The crystal has an inversion, which with time reversal keeps every level twofold, so no band's spins are split.", "Coordinates of k are in the reciprocal axes of the conventional cell.", "The remaining notes are on the crystal's structure and ground state.", "The gap of a halide in r²SCAN+rVV10 is typically 25 to 35% too narrow, by our tests."], "structure": {"cell": {"a": 6.898, "b": 11.805, "c": 5.873, "beta": 112.34}, "sites": [["In", "4e", 0, 0.1294, 0.25], ["Ga", "4e", 0, 0.496, 0.25], ["F", "8f", 0.0044, 0.3939, 0.5088], ["F", "8f", 0.21, 0.007, 0.6207]], "relaxed_in": "r²SCAN+rVV10", "starting_structure": "a calculated one from the Alexandria database"}, "values": {"r²SCAN_gap_without_the_coupling_eV": 3.24, "r²SCAN_gap_with_the_coupling_eV": 3.23, "valence_top_at": "Γ", "conduction_bottom_at": "near k = (0.31, 1, 0)", "valence_spin_splitting_meV": 0, "valence_spin_splitting_coefficient_α_eV_Å": 0, "conduction_spin_splitting_meV": 0, "conduction_spin_splitting_coefficient_α_eV_Å": 0}, "ground_state": {"method": "r²SCAN+rVV10", "program": "dft", "energy_above_hull_meV_per_atom": 62, "magnetic_order": "none"}, "notes_on_the_results": {"notes": ["Without the coupling, neither edge is a threefold level that lies clear of the other bands, so no split-off energy is given.", "The remaining notes are on the crystal's structure and ground state.", "Another structure of this formula, one from OQMD in space group C2/c too but with its atoms arranged differently, lies 60 meV per atom below the crystal."]}, "run_times": {"this_property": ["r²SCAN single point, 2 runs (12 atoms): 9 s (48 k-points) and 18 s (192 k-points) on 4 vCPUs (AMD EPYC).", "r²SCAN single point with band energies (12 atoms, 48 k-points, bands at 98 k-points): 11 s on 16 vCPUs (AMD EPYC).", "r²SCAN single point with band energies (12 atoms, 48 k-points, bands at 16 k-points): 12 s on 4 vCPUs (AMD EPYC).", "r²SCAN+SOC single point with band energies (12 atoms, 48 k-points, with a search for the band edges over many further k-points): 12 s on 16 vCPUs (AMD EPYC).", "Together these used 8.7 vCPU-minutes."]}}